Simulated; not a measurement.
{"formula": "LiZnP", "space_group": "F-43m", "property": "infrared spectrum", "method": {"name": "r²SCAN, from the harmonic vibrations at Γ and the Born charges", "program": "dft", "known_error": "In our tests of r²SCAN on 200 measured infrared and Raman lines of 41 crystals, half of the frequencies were within 1.6% and nine in ten within 7%, soft ones worst, but no intensity was compared with a measurement."}, "notes": ["By symmetry, the optical modes are 2T2, seen in both Raman and infrared spectra.", "Only a few kinds of bond are examined in naming a mode's motion, so it may also stretch others.", "The lines are at their harmonic, transverse frequencies. Stability away from Γ wasn't calculated. Intensities are areas, averaged over directions and for a mole of the formula as it's written. A relative one has the largest as 100. Only the main shares of the kinetic energy are given.", "The remaining notes are on the crystal's structure and ground state.", "The gap in r²SCAN is typically 20 to 30% too narrow, by our tests."], "caution": "The crystal's structure or ground state is in some doubt; see the notes after the results.", "structure": {"cell": {"a": 5.705}, "sites": [["Li", "4a", 0, 0, 0], ["Zn", "4b", 0.5, 0.5, 0.5], ["P", "4c", 0.25, 0.25, 0.25]], "relaxed_in": "r²SCAN", "starting_structure": "a measured one from the Crystallography Open Database"}, "values": {"infrared_active_lines": 2, "strongest_line_cm-1": 377, "its_intensity_km_per_mol": 812, "total_intensity_km_per_mol": 1311, "highest_polar_longitudinal_frequency_cm-1": 427, "lines": [{"frequency_cm-1": 233, "symmetry": "T2", "relative_intensity": 61, "raman_active": true, "kinetic_energy": "P 56%, Zn 37%", "motion": "stretches Zn–P"}, {"frequency_cm-1": 377, "symmetry": "T2", "relative_intensity": 100, "raman_active": true, "kinetic_energy": "Li 85%", "motion": "stretches Li–P"}]}, "measured": ["The measured highest Raman-active phonon that isn't an LO mode is 363 cm⁻¹, by Raman scattering (Kuriyama et al., Physical Review B, 1993).", "A measured frequency includes anharmonicity, which a harmonic one leaves out, and a mode that the measurement doesn't see can lie higher."], "ground_state": {"method": "r²SCAN", "program": "dft", "energy_above_hull_meV_per_atom": 0, "magnetic_order": "none"}, "notes_on_the_results": {"notes": ["The Born charges, as means over directions and each element's atoms, are 0.98 for Li, 1.85 for Zn and −2.83 for P. A flat surface's strongest phonon polariton, at which the permittivity is −1, lies at 421 cm⁻¹.", "The remaining notes are on the crystal's structure and ground state.", "Learned potentials relaxed some other structures of this formula and put them higher, and DFT didn't calculate them, so one may still be lower."]}, "run_times": {"this_property": ["r²SCAN DFPT Γ-point phonons, permittivity and Born charges with their ground state (3 atoms, 7×7×7 k-mesh, further k-points of its own for the field's response): 7 s on 4 vCPUs (AMD EPYC 9R45)."]}}